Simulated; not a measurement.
{"formula": "Sr2Ca3Ga5Si5", "space_group": "P-6m2", "property": "relaxed structure and formation energy", "method": {"name": "r²SCAN", "program": "dft", "known_error": "On alloys and other crystals with few anions or none in our tests, it missed measured formation enthalpies by 0.05 eV per atom and volumes by 1.5% on average. Its competing phases and elements may have used any of our builds. Put on one zero, their energies agreed within 0.13 meV per atom in nine of ten, but about one magnetic run in fifty ended in another state."}, "notes": ["A learned potential took the relaxation's first steps, and DFT finished it. No distortion of lower symmetry was looked for, except any that an order of spins or orbitals brings, so the crystal may be unstable against one.", "The hull is built from a list of measured and predicted phases of these elements, in the same method. Most of those were relaxed by a learned potential and then loosely by DFT, which in a few left the potential's cell as it was.", "The states at the Fermi level are averaged over about 0.1 eV.", "A label such as Ca1 counts that element's sites, in the structure's order.", "The formation energy is relative to fcc Sr (ferromagnetic in r²SCAN, unlike the real metal; the moments lower that metal by about 8 meV per Sr atom), fcc Ca, α-Ga and diamond Si.", "Our list of phases has no other structure of this formula, so none was compared."], "values": {"formation_energy_eV_per_atom": -0.541, "energy_above_hull_meV_per_atom": 2, "cohesive_energy_eV_per_atom": 3.7, "band_gap_eV": 0.0, "states_at_fermi_level_per_eV_per_atom": 0.4, "unenhanced_sommerfeld_coefficient_mJ_per_K2_per_mol_of_atoms": 0.95, "density_g_per_cm3": 3.87, "volume_Å3_per_atom": 22.42, "magnetic_order": "none", "dimensions_of_bonding": 3, "is_polar": false, "nearest_neighbours_Å": {"Ga–Si": 2.39, "Ca–Ga": 3.06, "Sr–Si": 3.25}, "neighbours": {"Sr": "6 Si (3 at 3.25 and 3 at 3.28 Å) and 6 Ga (3 at 3.54 and 3 at 3.57 Å)", "Ca1": "6 Ga at 3.06 Å and 6 Si at 3.36 Å", "Ca2": "6 Ga (3 at 3.10 and 3 at 3.24 Å) and 6 Si (3 at 3.24 and 3 at 3.35 Å)", "Ga1": "3 Si at 2.39 Å and 6 Ca at 3.24 Å", "Ga2 and Ga3": "3 Si at 2.42 to 2.43 Å, 3 Ca at 3.06 to 3.10 Å and 3 Sr at 3.54 to 3.57 Å", "Si1": "3 Ga at 2.39 Å and 6 Ca at 3.24 Å", "Si2 and Si3": "3 Ga at 2.42 to 2.43 Å, 3 Sr at 3.25 to 3.28 Å and 3 Ca at 3.35 to 3.36 Å"}, "shortest_distances_of_other_pairs_Å": {"Ga–Ga": 3.81}, "lowest_mixture_of_other_formulas": [{"formula": "CaGaSi", "space_group": "P6_3/mmc", "share_of_atoms": 0.4, "formation_energy_eV_per_atom": -0.535, "structure_is_by_analogy": true}, {"formula": "Sr2Ga3Si", "space_group": "Fmmm", "share_of_atoms": 0.4, "formation_energy_eV_per_atom": -0.607, "structure_is_from": "OQMD"}, {"formula": "CaSi2", "space_group": "R-3m", "share_of_atoms": 0.2, "formation_energy_eV_per_atom": -0.431, "structure_is_from": "the Materials Project"}], "energy_above_that_mixture_meV_per_atom": 2}, "structure": {"cell": {"a": 4.138, "c": 22.685}, "sites": [["Sr", "2g", 0, 0, 0.2013], ["Ca", "1a", 0, 0, 0], ["Ca", "2g", 0, 0, 0.4036], ["Ga", "1d", "1/3", "2/3", 0.5], ["Ga", "2h", "1/3", "2/3", 0.3162], ["Ga", "2i", "2/3", "1/3", 0.0841], ["Si", "1f", "2/3", "1/3", 0.5], ["Si", "2h", "1/3", "2/3", 0.104], ["Si", "2i", "2/3", "1/3", 0.3002]], "relaxed_in": "r²SCAN", "before_relaxation": {"source": "a calculated one, made by putting other elements into a structure from the Materials Project or the Crystallography Open Database and relaxing it with the learned potential PET-OMat", "space_group": "P-6m2", "cell": {"a": 4.171, "c": 22.703}, "sites": [["Sr", "2g", 0, 0, 0.2016], ["Ca", "1a", 0, 0, 0], ["Ca", "2g", 0, 0, 0.4044], ["Ga", "1d", "1/3", "2/3", 0.5], ["Ga", "2h", "1/3", "2/3", 0.3201], ["Ga", "2i", "2/3", "1/3", 0.0815], ["Si", "1f", "2/3", "1/3", 0.5], ["Si", "2h", "1/3", "2/3", 0.1054], ["Si", "2i", "2/3", "1/3", 0.2978]]}}, "notes_on_the_results": {"notes": ["No moments survive from a start with parallel spins."]}, "run_times": {"relaxation_and_ground_state": ["r²SCAN single point (15 atoms, 36 k-points, spin-polarised): 22 s on 4 vCPUs (AMD EPYC).", "r²SCAN relaxation (15 atoms, 162 k-points, 6 steps): 19 s on 16 vCPUs (AMD EPYC).", "r²SCAN single point (15 atoms, 432 k-points): 15 s on 16 vCPUs (AMD EPYC).", "r²SCAN single point, 2 runs (15 atoms, 162 k-points, light settings): 17 s and 34 s (spin-polarised) on 4 vCPUs (AMD EPYC).", "r²SCAN single point with band energies (15 atoms, 200 k-points, bands at 78 k-points): 19 s on 16 vCPUs (AMD EPYC).", "Together these used 19 vCPU-minutes."]}}